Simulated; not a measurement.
{"formula": "PtCu6Au5", "space_group": "Immm", "property": "relaxed structure and formation energy", "method": {"name": "r²SCAN", "program": "our DFT code", "known_error": "On alloys and other crystals with few anions or none in our tests, it missed measured formation enthalpies by 0.05 eV per atom and volumes by 1.5% on average. Its competing phases and elements may have used any of our builds. Put on one zero, their energies agreed within 0.13 meV per atom in nine of ten, but about one magnetic run in fifty ended in another state."}, "notes": ["A learned potential took the relaxation's first steps, and DFT finished it. No distortion of lower symmetry was looked for, except any that an order of spins or orbitals brings, so the crystal may be unstable against one.", "The values with spin–orbit coupling rest on a further run, with no atom moved. All the others leave it out. In our tests on six compounds, our DFT code and VASP differed by 0.01 eV per atom on average in the coupling's effect on the formation energy.", "The hull is built from a list of measured and predicted phases of these elements, in the same method. Most of those were relaxed by a learned potential and then loosely by DFT, which in a few left the potential's cell as it was.", "In our tests the cohesive energies of 22 transition metals missed by 0.4 eV per atom on average, and a compound carries its elements' errors in proportion.", "The states at the Fermi level are averaged over about 0.1 eV.", "A label such as Cu1 counts that element's sites, in the structure's order.", "The formation energy is relative to fcc Pt, fcc Cu and fcc Au.", "Our list of phases has no other structure of this formula, so none was compared."], "structure": {"cell": {"a": 3.976, "b": 7.252, "c": 11.911}, "sites": [["Pt", "2a", 0, 0, 0], ["Cu", "4h", 0, 0.2541, 0.5], ["Cu", "8l", 0, 0.2478, 0.1642], ["Au", "2d", 0.5, 0, 0.5], ["Au", "4i", 0, 0, 0.3331], ["Au", "4j", 0.5, 0, 0.1663]], "relaxed_in": "r²SCAN", "before_relaxation": {"source": "a calculated one from the Alexandria database", "space_group": "Immm", "cell": {"a": 4.048, "b": 7.3, "c": 12.062}, "sites": [["Pt", "2a", 0, 0, 0], ["Cu", "4h", 0, 0.2545, 0.5], ["Cu", "8l", 0, 0.2476, 0.1642], ["Au", "2d", 0.5, 0, 0.5], ["Au", "4i", 0, 0, 0.3334], ["Au", "4j", 0.5, 0, 0.1663]]}}, "values": {"formation_energy_eV_per_atom": -0.088, "energy_above_hull_meV_per_atom": 0, "cohesive_energy_eV_per_atom": 3.93, "band_gap_eV": 0.0, "states_at_fermi_level_per_eV_per_atom": 0.24, "unenhanced_sommerfeld_coefficient_mJ_per_K2_per_mol_of_atoms": 0.55, "density_g_per_cm3": 15.1, "volume_Å3_per_atom": 14.31, "magnetic_order": "none", "formation_energy_with_spin_orbit_eV_per_atom": -0.098, "band_gap_with_spin_orbit_eV": 0.0, "states_at_fermi_level_with_spin_orbit_per_eV_per_atom": 0.24, "dimensions_of_bonding": 3, "is_polar": false, "nearest_neighbours_Å": {"Pt–Cu": 2.66, "Cu–Au": 2.67}, "neighbours": {"Pt": "8 Cu (4 at 2.66 and 4 at 2.67 Å) and 4 Au at 2.81 Å [cuboctahedron]", "Cu1": "6 Au (2 at 2.67 and 4 at 2.71 Å), 2 Pt at 2.67 Å and 4 Cu at 2.79 Å [cuboctahedron]", "Cu2": "1 Pt at 2.66 Å, 7 Au (3 at 2.68, 3 at 2.70 and 1 at 2.72 Å) and 4 Cu (2 at 2.79 and 2 at 2.85 Å) [cuboctahedron]", "Au1": "8 Cu (4 at 2.68 and 4 at 2.71 Å) and 4 Au at 2.81 Å [cuboctahedron]", "Au2": "8 Cu (6 at 2.70 and 2 at 2.71 Å) and 4 Au at 2.81 Å [cuboctahedron]", "Au3": "8 Cu (2 at 2.67, 4 at 2.68 and 2 at 2.72 Å), 2 Pt at 2.81 Å and 2 Au at 2.81 Å [cuboctahedron]"}, "shortest_distances_of_other_pairs_Å": {"Pt–Pt": 3.98}, "lowest_mixture_of_other_formulas": [{"formula": "Cu2Au3", "space_group": "I4/mmm", "share_of_atoms": 0.417, "formation_energy_eV_per_atom": -0.05, "structure_is_from": "Alexandria"}, {"formula": "PtCu3", "space_group": "Pm-3m", "share_of_atoms": 0.333, "formation_energy_eV_per_atom": -0.158, "structure_is_from": "the Materials Project"}, {"formula": "CuAu2", "space_group": "I4/mmm", "share_of_atoms": 0.25, "formation_energy_eV_per_atom": -0.046, "structure_is_from": "Alexandria"}], "energy_above_that_mixture_meV_per_atom": -3}, "notes_on_the_results": {"notes": ["The relaxed crystal is itself among the listed phases, one from Alexandria.", "No lower state came from starting with parallel spins."]}, "run_times": {"relaxation_and_ground_state": ["The learned potential PET-MAD, first guess at the structure, which DFT may not use (12 atoms): 13 s on 4 vCPUs (AMD EPYC).", "Our DFT code, r²SCAN single point, 4 runs (12 atoms): from 15 s (48 k-points, spin-polarised) to 23 s (189 k-points, spin-polarised, light settings) on 4 vCPUs, summing to 75 s.", "Our DFT code, r²SCAN single point (12 atoms, 540 k-points): 13 s on 16 vCPUs (AMD EPYC).", "Our DFT code, r²SCAN relaxation, 2 runs (12 atoms, 5 steps): 13 s (240 k-points) and 23 s (540 k-points) on 16 vCPUs (AMD EPYC).", "Our DFT code, r²SCAN single point with band energies (12 atoms, 300 k-points, bands at 192 k-points): 24 s on 16 vCPUs (AMD EPYC).", "Our DFT code, r²SCAN single point with density of states (12 atoms, 128 k-points, 1,024-point k-mesh for the density of states): 15 s on 16 vCPUs (AMD EPYC).", "Our DFT code, r²SCAN+SOC single point with density of states (12 atoms, 128 k-points, 1,024-point k-mesh for the density of states): 45 s on 16 vCPUs (AMD EPYC).", "Together these used 41 vCPU-minutes."]}}